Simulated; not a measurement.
{"formula": "AlP3O9", "space_group": "P2_1/c", "property": "surface energy and band edges", "of": {"face": "(1 0 0)", "termination": "2 O, with Al at 0.32 Å beneath it as cut"}, "method": {"name": "r²SCAN on a slab, with HSE06 for the band edges that are marked so", "program": "dft", "known_error": "In our tests on ten faces, ionisation energies were on average 0.4 eV off in HSE06 and 0.8 in r²SCAN, and up to 1.1 and 1.7 too low (MgO), and seven faces' affinities 0.3 and 0.4 eV off on average, and up to 0.9 and 1.2; the surface energy is untested."}, "notes": ["The band edges are the crystal's own, and leave out the face's states in the gap.", "The cut breaks 3.2 Al–O (1.88 Å) and 3.2 P–O (1.49 Å) bonds per nm², for the two new faces together.", "The slab is bare and stoichiometric. A learned potential (PET-OMat) chose its cut and starting positions, from which r²SCAN relaxed it, with its middle held. A reconstruction may have been missed.", "The remaining notes are on the crystal's structure and ground state.", "The gap in r²SCAN is typically 20 to 30% too narrow, by our tests."], "caution": "Some of these results are doubtful; see the notes after them.", "values": {"surface_energy_J_per_m2": 0.69, "ionisation_energy_eV": 8.32, "electron_affinity_eV": 1.52, "ionisation_energy_hse06_eV": 9.21, "electron_affinity_hse06_eV": 1.28, "gap_at_face_eV": 4.92, "filled_surface_states_above_valence_top_eV": 0.91, "empty_surface_states_below_conduction_bottom_eV": 0.97, "tensile_surface_stress_averaged_over_directions_N_per_m": 1.6, "outer_atoms_move_out_from_slab_middle_A": {"O": {"least": -0.3, "greatest": 0.0}}}, "structure": {"cell": {"a": 6.108, "b": 15.115, "c": 8.218, "beta": 105.13}, "sites": [["Al", "4e", 0.1149, 0.1381, 0.3768], ["P", "4e", 0.1451, 0.0443, 0.718], ["P", "4e", 0.2013, 0.1627, 0.017], ["P", "4e", 0.4154, 0.6128, 0.2096], ["O", "4e", 0.0548, 0.0151, 0.3395], ["O", "4e", 0.0655, 0.1542, 0.142], ["O", "4e", 0.1497, 0.0764, 0.9024], ["O", "4e", 0.1652, 0.1216, 0.6111], ["O", "4e", 0.1746, 0.2416, 0.9076], ["O", "4e", 0.1945, 0.6581, 0.1447], ["O", "4e", 0.3743, 0.5121, 0.2536], ["O", "4e", 0.4226, 0.1148, 0.3972], ["O", "4e", 0.4656, 0.1523, 0.1084]], "relaxed_in": "r²SCAN", "starting_structure": "a measured one from the Crystallography Open Database", "slab": {"atoms": 156, "thickness_A": 17.7, "surface_cell": {"a": 8.22, "b": 15.12, "gamma": 90.0}}}, "ground_state": {"method": "r²SCAN", "program": "dft", "energy_above_hull_meV_per_atom": 0, "magnetic_order": "none"}, "notes_on_the_results": {"notes": ["Relaxing forms new P–O bonds of 1.55 Å in place of severed ones.", "It moves O atoms by up to 2.1 Å, so the values are of a face that has rearranged, and may no longer end as it was cut.", "The face's states suggest that broken P–O bonds are left dangling, and a face that rebonds can have a far lower energy and other band edges.", "The gap is wider than any in our tests, so the band edges may be off by more than in those.", "The surface stress isn't converged with thickness: a thinner slab gives 1.1 N/m."]}, "run_times": {"this_property": ["The learned potential PET-OMat, first guess at the structure, which DFT may not use (52 atoms): 16 s on 4 vCPUs (AMD EPYC).", "The learned potential PET-OMat, screening and relaxations of candidate slabs, 4 runs: from 3.9 min (at most 128 atoms, 1 face) to 16 min (at most 200 atoms, 6 faces) on 16 vCPUs (Intel Xeon), summing to 36 min.", "r²SCAN relaxation in a fixed cell, 6 runs (cell with vacuum): from 30 s (104 atoms, 6 k-points, 8 steps) to 85 s (104 atoms, 4 k-points, 8 steps) on 16 vCPUs, summing to 4.9 min.", "r²SCAN single point, 11 runs: from 10 s (52 atoms, 24 k-points) to 84 s (156 atoms, 6 k-points, cell with vacuum) on 16 vCPUs, summing to 6.1 min.", "r²SCAN single point (52 atoms, 4 k-points, cell with vacuum): 51 s on 4 vCPUs (Intel Xeon).", "r²SCAN single point with band energies, 4 runs: from 10 s (52 atoms, 12 k-points, bands at 1 k-point) to 2.0 min (156 atoms, 8 k-points, bands at 17 k-points, cell with vacuum) on 16 vCPUs, summing to 6.0 min.", "r²SCAN single point with band energies (52 atoms, 10 k-points, bands at 1 k-point): 13 s on 4 vCPUs (AMD EPYC).", "HSE06 single point with band energies (52 atoms, 10 k-points, bands at 1 k-point): 24 s on 32 vCPUs (AMD EPYC).", "HSE06 single point, 3 runs (cell with vacuum): from 59 s (52 atoms, 4 k-points) to 2.8 min (104 atoms, 2 k-points) on 16 vCPUs, summing to 6.0 min.", "Together these used 16 vCPU-hours.", "These runs were for 3 cuts of its faces together."]}}